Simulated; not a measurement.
{"material": "amorphous Si₀.₅Zr₀.₅O₁.₇₁N₀.₁₉ on 4H-SiC", "family": "amorphous insulators on GaN and silicon carbide", "design": {"channel": "4H-SiC", "host": "Zr", "guest": "Si", "share": 0.5, "nitrogen": 0.1}, "what": "one periodic stack of amorphous Si₀.₅Zr₀.₅O₁.₇₁N₀.₁₉ and 4H-SiC(0001), with two interfaces", "formula": "Zr18C120H24N8O72Si138", "method": "Quenched from the melt with the learned potential PET-MAD, and partly relaxed in r²SCAN with the channel's inner planes held. The barriers use this stack's line-up, HSE06 edges for the channel, and dielectric-dependent PBE0 edges for the vibrating glass. The channel is two mirrored halves, whose backs are capped with hydrogen and face each other across a gap.", "check_against_measurements": {"summary": "Barriers for holes were compared with 18 photoemission values from three groups, mostly of simple oxides on GaN. A change of insulator within one group's values was 0.63 eV off, against 1.03 eV for predicting no change, but among the metal oxides alone it was hardly better than predicting no change. Barriers for electrons failed the same check (1.6 eV off, no better than no change), and oxynitrides, the interface's own dipole and the other properties are unchecked.", "properties": {"barrier for holes": {"bar": "missed, with an error in a change of 0.63 eV, where 0.5 was allowed and predicting no change gives 1.03", "least_change_taken_as_resolved": "0.65 eV"}}, "failed": {"barrier for electrons": "an error in a change of 1.63 eV, against a bar of 0.50 and 1.60 for predicting no change"}}, "known_limit": "Against 12 measured cases on GaN and SiC, ten of this method's conduction edges were within about 0.8 eV, as often high as low. MgO's was about 3 eV too low, and that of an oxide of Al and Ti 1.5 eV too high. So a change in the barrier for electrons between insulators was no better than predicting none.", "caveats": ["By our own rule, a cell is partly crystallised if its cations' strongest Bragg peak is over half a perfect crystal's. Glassy ones have 0.15 to 0.4 of it, and some lie between.", "The hybrid's gaps of these glasses can miss those of real films by about 2 eV either way. Silica's is 9.9 eV against a measured 8.9 (Afanas'ev and Stesmans, 2000), and MgO's barriers on GaN are 2.3 eV for holes and 0.1 for electrons, against a measured 1.2 and 2.8 (Supardan and colleagues, 2019)."], "against_photoemission": "This very pair wasn't compared. In the check's SiO₂ on 4H-SiC, the insulator's conduction edge over the channel's valence edge is 0.13 eV above one group's measured value, and the barrier for holes is 0.88 eV above one group's measured value. Nitrogen moves the valence edge, and this design may miss by another amount.", "quench_ps": 13.8, "partly_crystallised": false, "strongest_bragg_peak_of_the_cations": 0.248, "barriers_ev": {"electrons": 1.573, "holes": 1.358}, "r2scan_gap_at_one_k_point_ev": 1.836, "largest_force_left_ev_angstrom": 0.039, "structure_from_learned_potential": {"lattice_angstrom": [[9.228, 5.328, 0.0], [-9.228, 5.328, 0.0], [0.0, 0.0, 45.255]], "sites_fractional": [["Si", 0.003, 0.5014, 0.6053], ["Si", 0.172, 0.839, 0.6064], ["Si", 0.0024, 0.0029, 0.6057], ["Si", 0.1563, 0.3289, 0.6036], ["Si", 0.3391, 0.67, 0.6045], ["Si", 0.334, 0.1891, 0.6069], ["Si", 0.5055, 0.5073, 0.6058], ["Si", 0.6671, 0.8366, 0.6042], ["Si", 0.5012, 0.9996, 0.6049], ["Si", 0.6611, 0.3286, 0.6048], ["Si", 0.8325, 0.6689, 0.6056], ["Si", 0.8321, 0.1718, 0.6028], ["C", 0.1699, 0.6708, 0.5925], ["C", 0.3364, 0.0115, 0.5943], ["C", 0.1642, 0.1677, 0.5905], ["C", 0.3319, 0.4983, 0.5927], ["C", 0.5015, 0.8363, 0.5902], ["C", 0.5032, 0.3414, 0.5912], ["C", 0.6679, 0.6712, 0.591], ["C", 0.8349, 0.0027, 0.592], ["C", 0.6627, 0.1645, 0.5901], ["C", 0.8326, 0.4996, 0.5933], ["C", 0.0028, 0.8348, 0.5926], ["C", 0.998, 0.3369, 0.589], ["Si", 0.167, 0.6673, 0.5501], ["Si", 0.334, 0.0029, 0.5508], ["Si", 0.1663, 0.1664, 0.5495], ["Si", 0.333, 0.4994, 0.5501], ["Si", 0.5004, 0.8342, 0.5491], ["Si", 0.5003, 0.3346, 0.5497], ["Si", 0.6666, 0.667, 0.5496], ["Si", 0.8339, 0.0003, 0.5499], ["Si", 0.6655, 0.1659, 0.5491], ["Si", 0.8331, 0.4996, 0.5504], ["Si", 0.0008, 0.8336, 0.5503], ["Si", 0.9996, 0.334, 0.5487], ["C", 0.1667, 0.5, 0.5361], ["C", 0.3333, 0.8333, 0.5361], ["C", 0.1667, 1.0, 0.5361], ["C", 0.3333, 0.3333, 0.5361], ["C", 0.5, 0.6667, 0.5361], ["C", 0.5, 0.1667, 0.5361], ["C", 0.6667, 0.5, 0.5361], ["C", 0.8333, 0.8333, 0.5361], ["C", 0.6667, 1.0, 0.5361], ["C", 0.8333, 0.3333, 0.5361], ["C", 0.0, 0.6667, 0.5361], ["C", 0.0, 0.1667, 0.5361], ["Si", 0.1667, 0.5, 0.4943], ["Si", 0.3333, 0.8333, 0.4943], ["Si", 0.1667, 1.0, 0.4943], ["Si", 0.3333, 0.3333, 0.4943], ["Si", 0.5, 0.6667, 0.4943], ["Si", 0.5, 0.1667, 0.4943], ["Si", 0.6667, 0.5, 0.4943], ["Si", 0.8333, 0.8333, 0.4943], ["Si", 0.6667, 1.0, 0.4943], ["Si", 0.8333, 0.3333, 0.4943], ["Si", 0.0, 0.6667, 0.4943], ["Si", 0.0, 0.1667, 0.4943], ["C", 0.1667, 0.6667, 0.4803], ["C", 0.3333, 0.0, 0.4803], ["C", 0.1667, 0.1667, 0.4803], ["C", 0.3333, 0.5, 0.4803], ["C", 0.5, 0.8333, 0.4803], ["C", 0.5, 0.3333, 0.4803], ["C", 0.6667, 0.6667, 0.4803], ["C", 0.8333, 0.0, 0.4803], ["C", 0.6667, 0.1667, 0.4803], ["C", 0.8333, 0.5, 0.4803], ["C", 0.0, 0.8333, 0.4803], ["C", 0.0, 0.3333, 0.4803], ["Si", 0.1667, 0.6667, 0.4386], ["Si", 0.3333, 0.0, 0.4386], ["Si", 0.1667, 0.1667, 0.4386], ["Si", 0.3333, 0.5, 0.4386], ["Si", 0.5, 0.8333, 0.4386], ["Si", 0.5, 0.3333, 0.4386], ["Si", 0.6667, 0.6667, 0.4386], ["Si", 0.8333, 0.0, 0.4386], ["Si", 0.6667, 0.1667, 0.4386], ["Si", 0.8333, 0.5, 0.4386], ["Si", 0.0, 0.8333, 0.4386], ["Si", 0.0, 0.3333, 0.4386], ["C", 1.0, 0.5, 0.4249], ["C", 0.1667, 0.8333, 0.4249], ["C", 0.0, 0.0, 0.4249], ["C", 0.1667, 0.3333, 0.4249], ["C", 0.3333, 0.6667, 0.4249], ["C", 0.3333, 0.1667, 0.4249], ["C", 0.5, 0.5, 0.4249], ["C", 0.6667, 0.8333, 0.4249], ["C", 0.5, 1.0, 0.4249], ["C", 0.6667, 0.3333, 0.4249], ["C", 0.8333, 0.6667, 0.4249], ["C", 0.8333, 0.1667, 0.4249], ["Si", 1.0, 0.5, 0.383], ["Si", 0.1667, 0.8333, 0.383], ["Si", 0.0, 0.0, 0.383], ["Si", 0.1667, 0.3333, 0.383], ["Si", 0.3333, 0.6667, 0.383], ["Si", 0.3333, 0.1667, 0.383], ["Si", 0.5, 0.5, 0.383], ["Si", 0.6667, 0.8333, 0.383], ["Si", 0.5, 1.0, 0.383], ["Si", 0.6667, 0.3333, 0.383], ["Si", 0.8333, 0.6667, 0.383], ["Si", 0.8333, 0.1667, 0.383], ["C", 0.1667, 0.6667, 0.3691], ["C", 0.3333, 0.0, 0.3691], ["C", 0.1667, 0.1667, 0.3691], ["C", 0.3333, 0.5, 0.3691], ["C", 0.5, 0.8333, 0.3691], ["C", 0.5, 0.3333, 0.3691], ["C", 0.6667, 0.6667, 0.3691], ["C", 0.8333, 0.0, 0.3691], ["C", 0.6667, 0.1667, 0.3691], ["C", 0.8333, 0.5, 0.3691], ["C", 0.0, 0.8333, 0.3691], ["C", 0.0, 0.3333, 0.3691], ["H", 0.1667, 0.6667, 0.3454], ["H", 0.3333, 0.0, 0.3454], ["H", 0.1667, 0.1667, 0.3454], ["H", 0.3333, 0.5, 0.3454], ["H", 0.5, 0.8333, 0.3454], ["H", 0.5, 0.3333, 0.3454], ["H", 0.6667, 0.6667, 0.3454], ["H", 0.8333, 0.0, 0.3454], ["H", 0.6667, 0.1667, 0.3454], ["H", 0.8333, 0.5, 0.3454], ["H", 0.0, 0.8333, 0.3454], ["H", 0.0, 0.3333, 0.3454], ["Si", 0.9972, 0.4995, 0.001], ["Si", 0.1678, 0.8343, 0.9993], ["Si", 0.0012, 0.0036, 0.9965], ["Si", 0.166, 0.3374, 0.0005], ["Si", 0.3337, 0.6683, 0.0016], ["Si", 0.3352, 0.169, 0.9981], ["Si", 0.4977, 0.5009, 0.0004], ["Si", 0.6706, 0.8395, 0.9998], ["Si", 0.5001, 0.0019, 0.0009], ["Si", 0.6657, 0.3345, 0.0003], ["Si", 0.8252, 0.6639, 0.996], ["Si", 0.8369, 0.1709, 0.0003], ["C", 0.1653, 0.6679, 0.0141], ["C", 0.3328, 0.0019, 0.0138], ["C", 0.1679, 0.1684, 0.0121], ["C", 0.3322, 0.5016, 0.0144], ["C", 0.5022, 0.8361, 0.0141], ["C", 0.4985, 0.3336, 0.0139], ["C", 0.6659, 0.6699, 0.0132], ["C", 0.8369, 0.0034, 0.0138], ["C", 0.6672, 0.1673, 0.0136], ["C", 0.8317, 0.503, 0.0132], ["C", 0.9981, 0.8332, 0.0105], ["C", 0.9998, 0.3354, 0.0154], ["Si", 0.1661, 0.6669, 0.0558], ["Si", 0.3331, 0.0006, 0.0555], ["Si", 0.1667, 0.1665, 0.0548], ["Si", 0.333, 0.5001, 0.0559], ["Si", 0.5009, 0.834, 0.0558], ["Si", 0.4993, 0.333, 0.0555], ["Si", 0.6671, 0.6675, 0.0551], ["Si", 0.8345, 0.0006, 0.0554], ["Si", 0.6668, 0.1666, 0.0556], ["Si", 0.8329, 0.5011, 0.0552], ["Si", 0.9992, 0.8331, 0.0541], ["Si", 0.9998, 0.3333, 0.0562], ["C", 0.1667, 0.5, 0.0694], ["C", 0.3333, 0.8333, 0.0694], ["C", 0.1667, 1.0, 0.0694], ["C", 0.3333, 0.3333, 0.0694], ["C", 0.5, 0.6667, 0.0694], ["C", 0.5, 0.1667, 0.0694], ["C", 0.6667, 0.5, 0.0694], ["C", 0.8333, 0.8333, 0.0694], ["C", 0.6667, 1.0, 0.0694], ["C", 0.8333, 0.3333, 0.0694], ["C", 0.0, 0.6667, 0.0694], ["C", 0.0, 0.1667, 0.0694], ["Si", 0.1667, 0.5, 0.1113], ["Si", 0.3333, 0.8333, 0.1113], ["Si", 0.1667, 1.0, 0.1113], ["Si", 0.3333, 0.3333, 0.1113], ["Si", 0.5, 0.6667, 0.1113], ["Si", 0.5, 0.1667, 0.1113], ["Si", 0.6667, 0.5, 0.1113], ["Si", 0.8333, 0.8333, 0.1113], ["Si", 0.6667, 1.0, 0.1113], ["Si", 0.8333, 0.3333, 0.1113], ["Si", 0.0, 0.6667, 0.1113], ["Si", 0.0, 0.1667, 0.1113], ["C", 0.1667, 0.6667, 0.1252], ["C", 0.3333, 0.0, 0.1252], ["C", 0.1667, 0.1667, 0.1252], ["C", 0.3333, 0.5, 0.1252], ["C", 0.5, 0.8333, 0.1252], ["C", 0.5, 0.3333, 0.1252], ["C", 0.6667, 0.6667, 0.1252], ["C", 0.8333, 0.0, 0.1252], ["C", 0.6667, 0.1667, 0.1252], ["C", 0.8333, 0.5, 0.1252], ["C", 0.0, 0.8333, 0.1252], ["C", 0.0, 0.3333, 0.1252], ["Si", 0.1667, 0.6667, 0.1669], ["Si", 0.3333, 0.0, 0.1669], ["Si", 0.1667, 0.1667, 0.1669], ["Si", 0.3333, 0.5, 0.1669], ["Si", 0.5, 0.8333, 0.1669], ["Si", 0.5, 0.3333, 0.1669], ["Si", 0.6667, 0.6667, 0.1669], ["Si", 0.8333, 0.0, 0.1669], ["Si", 0.6667, 0.1667, 0.1669], ["Si", 0.8333, 0.5, 0.1669], ["Si", 0.0, 0.8333, 0.1669], ["Si", 0.0, 0.3333, 0.1669], ["C", 1.0, 0.5, 0.1807], ["C", 0.1667, 0.8333, 0.1807], ["C", 0.0, 0.0, 0.1807], ["C", 0.1667, 0.3333, 0.1807], ["C", 0.3333, 0.6667, 0.1807], ["C", 0.3333, 0.1667, 0.1807], ["C", 0.5, 0.5, 0.1807], ["C", 0.6667, 0.8333, 0.1807], ["C", 0.5, 1.0, 0.1807], ["C", 0.6667, 0.3333, 0.1807], ["C", 0.8333, 0.6667, 0.1807], ["C", 0.8333, 0.1667, 0.1807], ["Si", 1.0, 0.5, 0.2225], ["Si", 0.1667, 0.8333, 0.2225], ["Si", 0.0, 0.0, 0.2225], ["Si", 0.1667, 0.3333, 0.2225], ["Si", 0.3333, 0.6667, 0.2225], ["Si", 0.3333, 0.1667, 0.2225], ["Si", 0.5, 0.5, 0.2225], ["Si", 0.6667, 0.8333, 0.2225], ["Si", 0.5, 1.0, 0.2225], ["Si", 0.6667, 0.3333, 0.2225], ["Si", 0.8333, 0.6667, 0.2225], ["Si", 0.8333, 0.1667, 0.2225], ["C", 0.1667, 0.6667, 0.2365], ["C", 0.3333, 0.0, 0.2365], ["C", 0.1667, 0.1667, 0.2365], ["C", 0.3333, 0.5, 0.2365], ["C", 0.5, 0.8333, 0.2365], ["C", 0.5, 0.3333, 0.2365], ["C", 0.6667, 0.6667, 0.2365], ["C", 0.8333, 0.0, 0.2365], ["C", 0.6667, 0.1667, 0.2365], ["C", 0.8333, 0.5, 0.2365], ["C", 0.0, 0.8333, 0.2365], ["C", 0.0, 0.3333, 0.2365], ["H", 0.1667, 0.6667, 0.2601], ["H", 0.3333, 0.0, 0.2601], ["H", 0.1667, 0.1667, 0.2601], ["H", 0.3333, 0.5, 0.2601], ["H", 0.5, 0.8333, 0.2601], ["H", 0.5, 0.3333, 0.2601], ["H", 0.6667, 0.6667, 0.2601], ["H", 0.8333, 0.0, 0.2601], ["H", 0.6667, 0.1667, 0.2601], ["H", 0.8333, 0.5, 0.2601], ["H", 0.0, 0.8333, 0.2601], ["H", 0.0, 0.3333, 0.2601], ["O", 0.3582, 0.8218, 0.9174], ["Zr", 0.9681, 0.65, 0.8189], ["Si", 0.9868, 0.3259, 0.6549], ["Zr", 0.1667, 0.0723, 0.9258], ["Zr", 0.1906, 0.5565, 0.7004], ["O", 0.5835, 0.9455, 0.8771], ["O", 0.4811, 0.9867, 0.9638], ["O", 0.3487, 0.7965, 0.6846], ["O", 0.7025, 0.5744, 0.7031], ["O", 0.2756, 0.1774, 0.8458], ["O", 0.962, 0.0541, 0.8264], ["O", 0.5044, 0.5276, 0.7421], ["O", 0.0481, 0.9612, 0.8909], ["O", 0.6851, 0.6657, 0.8896], ["O", 0.1948, 0.8369, 0.9625], ["Zr", 0.3111, 0.8986, 0.8075], ["O", 0.1983, 0.8453, 0.6426], ["N", 0.3266, 0.1209, 0.7366], ["Zr", 0.2255, 0.4324, 0.8956], ["O", 0.5491, 0.3687, 0.8304], ["O", 0.0174, 0.4855, 0.6414], ["O", 0.8513, 0.5728, 0.8535], ["O", 0.7819, 0.958, 0.7409], ["Zr", 0.529, 0.7258, 0.8823], ["Si", 0.2423, 0.1487, 0.7656], ["O", 0.328, 0.2517, 0.6401], ["O", 0.8896, 0.0722, 0.6848], ["O", 0.4493, 0.5545, 0.8529], ["O", 0.5773, 0.7858, 0.6918], ["Si", 0.5041, 0.8109, 0.6618], ["Si", 0.668, 0.1721, 0.6565], ["O", 0.7161, 0.0362, 0.8169], ["O", 0.431, 0.5755, 0.9139], ["Si", 0.8497, 0.32, 0.7846], ["O", 0.9914, 0.4773, 0.965], ["N", 0.3552, 0.1329, 0.7922], ["Zr", 0.2856, 0.575, 0.8305], ["N", 0.9911, 0.0096, 0.9578], ["Si", 0.3397, 0.8305, 0.9515], ["O", 0.6783, 0.2264, 0.7883], ["Zr", 0.621, 0.5611, 0.9306], ["O", 0.6712, 0.7919, 0.8422], ["Si", 0.563, 0.4402, 0.7208], ["O", 0.566, 0.3788, 0.9113], ["O", 0.7943, 0.6458, 0.9605], ["O", 0.0104, 0.0058, 0.6413], ["Si", 0.42, 0.2038, 0.8278], ["O", 0.2994, 0.4719, 0.6763], ["Zr", 0.8624, 0.5428, 0.7395], ["O", 0.6266, 0.2847, 0.6401], ["Zr", 0.3667, 0.9174, 0.8782], ["O", 0.3746, 0.6926, 0.6397], ["O", 0.3666, 0.5502, 0.7913], ["Zr", 0.8864, 0.8681, 0.7793], ["O", 0.6706, 0.1738, 0.9077], ["O", 0.4486, 0.0699, 0.8387], ["O", 0.8498, 0.166, 0.8655], ["O", 0.8865, 0.7303, 0.7515], ["Si", 0.3162, 0.1596, 0.7021], ["O", 0.9359, 0.2876, 0.8104], ["O", 0.2554, 0.3087, 0.761], ["O", 0.8968, 0.3013, 0.7509], ["Zr", 0.5659, 0.854, 0.746], ["Si", 0.3513, 0.4824, 0.7595], ["O", 0.1931, 0.8617, 0.8519], ["Si", 0.8743, 0.1416, 0.8312], ["O", 0.7922, 0.68, 0.8082], ["N", 0.8241, 0.1968, 0.6398], ["O", 0.3198, 0.6904, 0.8705], ["O", 0.0647, 0.8672, 0.8072], ["Si", 0.3355, 0.9191, 0.665], ["O", 0.3443, 0.0565, 0.9065], ["Zr", 0.5221, 0.1527, 0.7578], ["O", 0.0324, 0.5908, 0.7142], ["Si", 0.0055, 0.0235, 0.6773], ["O", 0.6444, 0.8148, 0.7847], ["O", 0.7971, 0.0068, 0.9135], ["O", 0.3382, 0.6902, 0.9657], ["O", 0.0387, 0.3775, 0.9162], ["Zr", 0.0944, 0.9959, 0.8494], ["Si", 0.8365, 0.0141, 0.9487], ["O", 0.4265, 0.9125, 0.7698], ["O", 0.3369, 0.1602, 0.9614], ["O", 0.6916, 0.8699, 0.9632], ["Si", 0.7315, 0.0824, 0.8915], ["O", 0.1094, 0.3013, 0.6385], ["Si", 0.3845, 0.3926, 0.664], ["O", 0.6529, 0.8292, 0.641], ["O", 0.2181, 0.2527, 0.9071], ["O", 0.1603, 0.1351, 0.6909], ["O", 0.2887, 0.5645, 0.7373], ["O", 0.8192, 0.6741, 0.6409], ["Zr", 0.6648, 0.5777, 0.8454], ["O", 0.3497, 0.0554, 0.681], ["O", 0.6061, 0.0452, 0.7314], ["O", 0.1536, 0.4063, 0.8543], ["Zr", 0.7419, 0.7308, 0.6752], ["O", 0.9007, 0.4957, 0.7836], ["N", 0.8574, 0.1777, 0.9618], ["Zr", 0.5313, 0.2043, 0.9317], ["O", 0.0684, 0.0425, 0.7663], ["O", 0.1522, 0.3494, 0.9646], ["Si", 0.0054, 0.344, 0.9506], ["O", 0.0124, 0.3513, 0.69], ["O", 0.4484, 0.8172, 0.8223], ["Si", 0.6169, 0.8633, 0.8177], ["O", 0.517, 0.5178, 0.6426], ["N", 0.4404, 0.3367, 0.6939], ["O", 0.488, 0.4964, 0.9651], ["N", 0.6455, 0.3647, 0.7387], ["O", 0.7093, 0.2062, 0.6898], ["N", 0.5135, 0.9867, 0.6465], ["Zr", 0.8236, 0.1493, 0.7185], ["O", 0.6558, 0.3219, 0.9649], ["O", 0.9361, 0.8598, 0.6895], ["O", 0.1729, 0.6733, 0.8102]]}, "structure_after_r2scan": {"lattice_angstrom": [[9.228, 5.328, 0.0], [-9.228, 5.328, 0.0], [0.0, 0.0, 45.255]], "sites_fractional": [["Si", 0.0028, 0.4983, 0.6056], ["Si", 0.1718, 0.8353, 0.6066], ["Si", 0.0034, 0.9999, 0.6061], ["Si", 0.1568, 0.3261, 0.6038], ["Si", 0.3388, 0.6663, 0.6049], ["Si", 0.3335, 0.1834, 0.607], ["Si", 0.5048, 0.5026, 0.606], ["Si", 0.6669, 0.8329, 0.6047], ["Si", 0.5011, 0.9964, 0.6051], ["Si", 0.6613, 0.3261, 0.6052], ["Si", 0.8329, 0.6657, 0.606], ["Si", 0.8321, 0.1684, 0.6031], ["C", 0.1699, 0.6677, 0.5927], ["C", 0.3362, 0.0079, 0.5944], ["C", 0.1646, 0.1649, 0.5907], ["C", 0.332, 0.4956, 0.5928], ["C", 0.5013, 0.8332, 0.5905], ["C", 0.5026, 0.3373, 0.5914], ["C", 0.6677, 0.6678, 0.5914], ["C", 0.8352, 0.9996, 0.5924], ["C", 0.6629, 0.1621, 0.5902], ["C", 0.8327, 0.4969, 0.5934], ["C", 0.0029, 0.832, 0.5928], ["C", 0.9981, 0.3341, 0.5892], ["Si", 0.1669, 0.6666, 0.5503], ["Si", 0.334, 0.0024, 0.5508], ["Si", 0.1663, 0.1659, 0.5496], ["Si", 0.333, 0.4989, 0.5503], ["Si", 0.5005, 0.8337, 0.5493], ["Si", 0.5003, 0.334, 0.5499], ["Si", 0.6665, 0.6665, 0.5499], ["Si", 0.8339, 0.9997, 0.5501], ["Si", 0.6654, 0.1654, 0.5492], ["Si", 0.8331, 0.4991, 0.5506], ["Si", 0.0008, 0.8331, 0.5505], ["Si", 0.9996, 0.3336, 0.5488], ["C", 0.1667, 0.5, 0.5361], ["C", 0.3333, 0.8333, 0.5361], ["C", 0.1667, 1.0, 0.5361], ["C", 0.3333, 0.3333, 0.5361], ["C", 0.5, 0.6667, 0.5361], ["C", 0.5, 0.1667, 0.5361], ["C", 0.6667, 0.5, 0.5361], ["C", 0.8333, 0.8333, 0.5361], ["C", 0.6667, 1.0, 0.5361], ["C", 0.8333, 0.3333, 0.5361], ["C", 0.0, 0.6667, 0.5361], ["C", 0.0, 0.1667, 0.5361], ["Si", 0.1667, 0.5, 0.4943], ["Si", 0.3333, 0.8333, 0.4943], ["Si", 0.1667, 1.0, 0.4943], ["Si", 0.3333, 0.3333, 0.4943], ["Si", 0.5, 0.6667, 0.4943], ["Si", 0.5, 0.1667, 0.4943], ["Si", 0.6667, 0.5, 0.4943], ["Si", 0.8333, 0.8333, 0.4943], ["Si", 0.6667, 1.0, 0.4943], ["Si", 0.8333, 0.3333, 0.4943], ["Si", 0.0, 0.6667, 0.4943], ["Si", 0.0, 0.1667, 0.4943], ["C", 0.1667, 0.6667, 0.4803], ["C", 0.3333, 0.0, 0.4803], ["C", 0.1667, 0.1667, 0.4803], ["C", 0.3333, 0.5, 0.4803], ["C", 0.5, 0.8333, 0.4803], ["C", 0.5, 0.3333, 0.4803], ["C", 0.6667, 0.6667, 0.4803], ["C", 0.8333, 0.0, 0.4803], ["C", 0.6667, 0.1667, 0.4803], ["C", 0.8333, 0.5, 0.4803], ["C", 0.0, 0.8333, 0.4803], ["C", 0.0, 0.3333, 0.4803], ["Si", 0.1667, 0.6667, 0.4386], ["Si", 0.3333, 0.0, 0.4386], ["Si", 0.1667, 0.1667, 0.4386], ["Si", 0.3333, 0.5, 0.4386], ["Si", 0.5, 0.8333, 0.4386], ["Si", 0.5, 0.3333, 0.4386], ["Si", 0.6667, 0.6667, 0.4386], ["Si", 0.8333, 0.0, 0.4386], ["Si", 0.6667, 0.1667, 0.4386], ["Si", 0.8333, 0.5, 0.4386], ["Si", 0.0, 0.8333, 0.4386], ["Si", 0.0, 0.3333, 0.4386], ["C", 1.0, 0.5, 0.4249], ["C", 0.1667, 0.8333, 0.4249], ["C", 0.0, 0.0, 0.4249], ["C", 0.1667, 0.3333, 0.4249], ["C", 0.3333, 0.6667, 0.4249], ["C", 0.3333, 0.1667, 0.4249], ["C", 0.5, 0.5, 0.4249], ["C", 0.6667, 0.8333, 0.4249], ["C", 0.5, 1.0, 0.4249], ["C", 0.6667, 0.3333, 0.4249], ["C", 0.8333, 0.6667, 0.4249], ["C", 0.8333, 0.1667, 0.4249], ["Si", 1.0, 0.5, 0.383], ["Si", 0.1667, 0.8333, 0.383], ["Si", 0.0, 0.0, 0.383], ["Si", 0.1667, 0.3333, 0.383], ["Si", 0.3333, 0.6667, 0.383], ["Si", 0.3333, 0.1667, 0.383], ["Si", 0.5, 0.5, 0.383], ["Si", 0.6667, 0.8333, 0.383], ["Si", 0.5, 1.0, 0.383], ["Si", 0.6667, 0.3333, 0.383], ["Si", 0.8333, 0.6667, 0.383], ["Si", 0.8333, 0.1667, 0.383], ["C", 0.1667, 0.6667, 0.3691], ["C", 0.3333, 0.0, 0.3691], ["C", 0.1667, 0.1667, 0.3691], ["C", 0.3333, 0.5, 0.3691], ["C", 0.5, 0.8333, 0.3691], ["C", 0.5, 0.3333, 0.3691], ["C", 0.6667, 0.6667, 0.3691], ["C", 0.8333, 0.0, 0.3691], ["C", 0.6667, 0.1667, 0.3691], ["C", 0.8333, 0.5, 0.3691], ["C", 0.0, 0.8333, 0.3691], ["C", 0.0, 0.3333, 0.3691], ["H", 0.1667, 0.6667, 0.3454], ["H", 0.3333, 0.0, 0.3454], ["H", 0.1667, 0.1667, 0.3454], ["H", 0.3333, 0.5, 0.3454], ["H", 0.5, 0.8333, 0.3454], ["H", 0.5, 0.3333, 0.3454], ["H", 0.6667, 0.6667, 0.3454], ["H", 0.8333, 0.0, 0.3454], ["H", 0.6667, 0.1667, 0.3454], ["H", 0.8333, 0.5, 0.3454], ["H", 0.0, 0.8333, 0.3454], ["H", 0.0, 0.3333, 0.3454], ["Si", 0.9968, 0.4977, 0.0015], ["Si", 0.1657, 0.8319, 0.0006], ["Si", 0.0013, 0.0014, 0.9976], ["Si", 0.166, 0.3361, 0.0009], ["Si", 0.3326, 0.6659, 0.0023], ["Si", 0.3348, 0.167, 0.9986], ["Si", 0.4979, 0.4995, 0.0005], ["Si", 0.6703, 0.8383, 0.0001], ["Si", 0.4973, 0.9975, 0.0009], ["Si", 0.665, 0.3329, 0.0006], ["Si", 0.8256, 0.6624, 0.9969], ["Si", 0.8364, 0.169, 0.0008], ["C", 0.1642, 0.6656, 0.0147], ["C", 0.3322, 0.0, 0.0141], ["C", 0.1679, 0.1675, 0.0124], ["C", 0.3325, 0.5, 0.0145], ["C", 0.5017, 0.8341, 0.0143], ["C", 0.4985, 0.3325, 0.0141], ["C", 0.6655, 0.6687, 0.0133], ["C", 0.8365, 0.002, 0.0142], ["C", 0.6656, 0.1646, 0.0133], ["C", 0.8313, 0.5008, 0.0135], ["C", 0.9973, 0.8314, 0.0114], ["C", 0.9995, 0.3337, 0.0157], ["Si", 0.1657, 0.6663, 0.056], ["Si", 0.3332, 0.0004, 0.0556], ["Si", 0.1668, 0.1665, 0.0549], ["Si", 0.3331, 0.4998, 0.0559], ["Si", 0.5009, 0.8337, 0.0559], ["Si", 0.4993, 0.3328, 0.0555], ["Si", 0.6668, 0.6672, 0.0551], ["Si", 0.8344, 0.0004, 0.0555], ["Si", 0.6663, 0.1659, 0.0555], ["Si", 0.8328, 0.5006, 0.0553], ["Si", 0.9989, 0.8327, 0.0545], ["Si", 0.9997, 0.333, 0.0563], ["C", 0.1667, 0.5, 0.0694], ["C", 0.3333, 0.8333, 0.0694], ["C", 0.1667, 1.0, 0.0694], ["C", 0.3333, 0.3333, 0.0694], ["C", 0.5, 0.6667, 0.0694], ["C", 0.5, 0.1667, 0.0694], ["C", 0.6667, 0.5, 0.0694], ["C", 0.8333, 0.8333, 0.0694], ["C", 0.6667, 1.0, 0.0694], ["C", 0.8333, 0.3333, 0.0694], ["C", 0.0, 0.6667, 0.0694], ["C", 0.0, 0.1667, 0.0694], ["Si", 0.1667, 0.5, 0.1113], ["Si", 0.3333, 0.8333, 0.1113], ["Si", 0.1667, 1.0, 0.1113], ["Si", 0.3333, 0.3333, 0.1113], ["Si", 0.5, 0.6667, 0.1113], ["Si", 0.5, 0.1667, 0.1113], ["Si", 0.6667, 0.5, 0.1113], ["Si", 0.8333, 0.8333, 0.1113], ["Si", 0.6667, 1.0, 0.1113], ["Si", 0.8333, 0.3333, 0.1113], ["Si", 0.0, 0.6667, 0.1113], ["Si", 0.0, 0.1667, 0.1113], ["C", 0.1667, 0.6667, 0.1252], ["C", 0.3333, 0.0, 0.1252], ["C", 0.1667, 0.1667, 0.1252], ["C", 0.3333, 0.5, 0.1252], ["C", 0.5, 0.8333, 0.1252], ["C", 0.5, 0.3333, 0.1252], ["C", 0.6667, 0.6667, 0.1252], ["C", 0.8333, 0.0, 0.1252], ["C", 0.6667, 0.1667, 0.1252], ["C", 0.8333, 0.5, 0.1252], ["C", 0.0, 0.8333, 0.1252], ["C", 0.0, 0.3333, 0.1252], ["Si", 0.1667, 0.6667, 0.1669], ["Si", 0.3333, 0.0, 0.1669], ["Si", 0.1667, 0.1667, 0.1669], ["Si", 0.3333, 0.5, 0.1669], ["Si", 0.5, 0.8333, 0.1669], ["Si", 0.5, 0.3333, 0.1669], ["Si", 0.6667, 0.6667, 0.1669], ["Si", 0.8333, 0.0, 0.1669], ["Si", 0.6667, 0.1667, 0.1669], ["Si", 0.8333, 0.5, 0.1669], ["Si", 0.0, 0.8333, 0.1669], ["Si", 0.0, 0.3333, 0.1669], ["C", 1.0, 0.5, 0.1807], ["C", 0.1667, 0.8333, 0.1807], ["C", 0.0, 0.0, 0.1807], ["C", 0.1667, 0.3333, 0.1807], ["C", 0.3333, 0.6667, 0.1807], ["C", 0.3333, 0.1667, 0.1807], ["C", 0.5, 0.5, 0.1807], ["C", 0.6667, 0.8333, 0.1807], ["C", 0.5, 1.0, 0.1807], ["C", 0.6667, 0.3333, 0.1807], ["C", 0.8333, 0.6667, 0.1807], ["C", 0.8333, 0.1667, 0.1807], ["Si", 1.0, 0.5, 0.2225], ["Si", 0.1667, 0.8333, 0.2225], ["Si", 0.0, 0.0, 0.2225], ["Si", 0.1667, 0.3333, 0.2225], ["Si", 0.3333, 0.6667, 0.2225], ["Si", 0.3333, 0.1667, 0.2225], ["Si", 0.5, 0.5, 0.2225], ["Si", 0.6667, 0.8333, 0.2225], ["Si", 0.5, 1.0, 0.2225], ["Si", 0.6667, 0.3333, 0.2225], ["Si", 0.8333, 0.6667, 0.2225], ["Si", 0.8333, 0.1667, 0.2225], ["C", 0.1667, 0.6667, 0.2365], ["C", 0.3333, 0.0, 0.2365], ["C", 0.1667, 0.1667, 0.2365], ["C", 0.3333, 0.5, 0.2365], ["C", 0.5, 0.8333, 0.2365], ["C", 0.5, 0.3333, 0.2365], ["C", 0.6667, 0.6667, 0.2365], ["C", 0.8333, 0.0, 0.2365], ["C", 0.6667, 0.1667, 0.2365], ["C", 0.8333, 0.5, 0.2365], ["C", 0.0, 0.8333, 0.2365], ["C", 0.0, 0.3333, 0.2365], ["H", 0.1667, 0.6667, 0.2601], ["H", 0.3333, 0.0, 0.2601], ["H", 0.1667, 0.1667, 0.2601], ["H", 0.3333, 0.5, 0.2601], ["H", 0.5, 0.8333, 0.2601], ["H", 0.5, 0.3333, 0.2601], ["H", 0.6667, 0.6667, 0.2601], ["H", 0.8333, 0.0, 0.2601], ["H", 0.6667, 0.1667, 0.2601], ["H", 0.8333, 0.5, 0.2601], ["H", 0.0, 0.8333, 0.2601], ["H", 0.0, 0.3333, 0.2601], ["O", 0.3203, 0.7921, 0.9179], ["Zr", 0.9801, 0.6381, 0.8204], ["Si", 0.9865, 0.3205, 0.6547], ["Zr", 0.1668, 0.0622, 0.9272], ["Zr", 0.1919, 0.5435, 0.7005], ["O", 0.5839, 0.9277, 0.8807], ["O", 0.4728, 0.9763, 0.9634], ["O", 0.3522, 0.7917, 0.6847], ["O", 0.7009, 0.5668, 0.7038], ["O", 0.291, 0.1604, 0.8481], ["O", 0.9823, 0.0621, 0.8307], ["O", 0.5006, 0.513, 0.7424], ["O", 0.0545, 0.9466, 0.8923], ["O", 0.6921, 0.6489, 0.8894], ["O", 0.1877, 0.8325, 0.9639], ["Zr", 0.337, 0.8852, 0.8089], ["O", 0.1999, 0.8408, 0.6428], ["N", 0.3326, 0.1103, 0.738], ["Zr", 0.2282, 0.4276, 0.8976], ["O", 0.5624, 0.3467, 0.8325], ["O", 0.017, 0.4806, 0.6418], ["O", 0.8663, 0.5604, 0.8549], ["O", 0.792, 0.9569, 0.7406], ["Zr", 0.5414, 0.7115, 0.88], ["Si", 0.2499, 0.13, 0.7682], ["O", 0.3277, 0.2395, 0.6409], ["O", 0.8891, 0.0619, 0.6844], ["O", 0.4669, 0.5466, 0.8496], ["O", 0.5752, 0.7754, 0.6925], ["Si", 0.5029, 0.8032, 0.6625], ["Si", 0.6681, 0.1682, 0.6566], ["O", 0.7321, 0.024, 0.8161], ["O", 0.4418, 0.57, 0.9131], ["Si", 0.8553, 0.3095, 0.7851], ["O", 0.9906, 0.4748, 0.9656], ["N", 0.3642, 0.1107, 0.7939], ["Zr", 0.2938, 0.5584, 0.831], ["N", 0.9934, 0.0062, 0.959], ["Si", 0.3272, 0.8202, 0.9519], ["O", 0.6835, 0.2154, 0.789], ["Zr", 0.6268, 0.5515, 0.9313], ["O", 0.6971, 0.7876, 0.8424], ["Si", 0.5642, 0.43, 0.7212], ["O", 0.5635, 0.3675, 0.9115], ["O", 0.7974, 0.645, 0.9614], ["O", 0.0159, 1.0, 0.6418], ["Si", 0.4314, 0.1834, 0.8293], ["O", 0.3016, 0.4602, 0.6766], ["Zr", 0.8676, 0.5279, 0.7404], ["O", 0.6288, 0.2827, 0.6406], ["Zr", 0.3669, 0.9014, 0.8804], ["O", 0.374, 0.6852, 0.6402], ["O", 0.3709, 0.5463, 0.7903], ["Zr", 0.8935, 0.8461, 0.7811], ["O", 0.6709, 0.1617, 0.9093], ["O", 0.4633, 0.0522, 0.8404], ["O", 0.8428, 0.1595, 0.8657], ["O", 0.8955, 0.7161, 0.7519], ["Si", 0.3156, 0.1482, 0.7035], ["O", 0.9423, 0.2828, 0.8116], ["O", 0.2642, 0.2909, 0.7664], ["O", 0.9001, 0.291, 0.7513], ["Zr", 0.5815, 0.8468, 0.7459], ["Si", 0.3478, 0.4621, 0.7602], ["O", 0.2033, 0.8484, 0.852], ["Si", 0.8835, 0.1368, 0.8324], ["O", 0.7934, 0.6492, 0.8082], ["N", 0.8236, 0.1921, 0.6402], ["O", 0.3284, 0.6717, 0.8711], ["O", 0.0512, 0.8509, 0.811], ["Si", 0.3371, 0.9132, 0.665], ["O", 0.3486, 0.0452, 0.9079], ["Zr", 0.5314, 0.1433, 0.7575], ["O", 0.0378, 0.5805, 0.7146], ["Si", 0.0054, 0.0128, 0.6776], ["O", 0.6596, 0.8002, 0.7845], ["O", 0.8108, 0.0079, 0.9138], ["O", 0.3333, 0.6851, 0.9665], ["O", 0.0399, 0.3768, 0.9165], ["Zr", 0.1023, 0.9856, 0.8509], ["Si", 0.8411, 0.013, 0.9493], ["O", 0.4455, 0.898, 0.7709], ["O", 0.3373, 0.1556, 0.962], ["O", 0.694, 0.8714, 0.9638], ["Si", 0.7328, 0.0727, 0.8925], ["O", 0.1102, 0.2967, 0.6386], ["Si", 0.3864, 0.3809, 0.6644], ["O", 0.6515, 0.8235, 0.6416], ["O", 0.2152, 0.2444, 0.9094], ["O", 0.1574, 0.121, 0.6931], ["O", 0.2644, 0.5195, 0.7377], ["O", 0.8214, 0.6674, 0.6413], ["Zr", 0.6755, 0.5569, 0.8457], ["O", 0.3482, 0.0436, 0.6826], ["O", 0.6129, 0.0365, 0.7312], ["O", 0.1658, 0.3916, 0.8556], ["Zr", 0.7398, 0.7197, 0.6752], ["O", 0.9091, 0.4851, 0.7842], ["N", 0.8607, 0.1759, 0.9624], ["Zr", 0.5316, 0.1961, 0.9323], ["O", 0.0767, 0.0225, 0.769], ["O", 0.1525, 0.3502, 0.9651], ["Si", 0.0052, 0.3426, 0.951], ["O", 0.011, 0.341, 0.6898], ["O", 0.468, 0.8027, 0.824], ["Si", 0.6361, 0.8507, 0.8175], ["O", 0.5176, 0.5081, 0.643], ["N", 0.44, 0.3244, 0.6946], ["O", 0.4903, 0.4943, 0.9651], ["N", 0.6482, 0.3565, 0.7398], ["O", 0.7078, 0.2004, 0.69], ["N", 0.5137, 0.9834, 0.6467], ["Zr", 0.8281, 0.145, 0.7177], ["O", 0.6552, 0.3214, 0.965], ["O", 0.933, 0.8488, 0.69], ["O", 0.1872, 0.6653, 0.8112]]}, "definitions": "The barrier for holes is the channel's valence edge less the insulator's, and that for electrons is the insulator's conduction edge less the channel's. By our own rule, the glass's valence edge passes over one filled level for every 20 anions, which in oxides usually puts it 0.2 to 0.7 eV under the highest, and with nitrogen can put it further. Its conduction edge passes over up to as many empty levels that are spread over fewer than ten atoms.", "run_times": ["r²SCAN and HSE06 on the channel's crystal (8 atoms): 8 s on 16 vCPUs (Intel Xeon).", "melt, quench and vibrations of the glass with PET-MAD, 6 runs (110 atoms): 989 to 2,189 s each on 4 vCPUs (AMD EPYC, Intel Xeon).", "r²SCAN relaxation of the glass in the DFT code, 6 runs (110 atoms): 156 to 483 s each on 16 vCPUs (AMD EPYC).", "levels of the glass in the DFT code, once with HSE06 and twice with dielectric-dependent PBE0, 6 runs (110 atoms): 229 to 581 s each on 16 vCPUs (AMD EPYC, Intel Xeon).", "melt and quench of the insulator on the channel with PET-MAD, 10 runs (284 atoms): 714 to 1,800 s each on 16 vCPUs (AMD EPYC, Intel Xeon).", "r²SCAN relaxation of the stack in the DFT code, 10 runs (380 atoms): 240 to 315 s each on 16 vCPUs (AMD EPYC)."]}